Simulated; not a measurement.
{"formula": "PrNdO2S", "space_group": "P3m1", "property": "refractive index and optical absorption", "method": {"name": "r²SCAN by independent particles, moved to HSE06's gap, without excitons, local fields, phonons or spin–orbit coupling", "program": "our DFT code", "known_error": "We have no test with 4f electrons held in the core, and in our tests on 54 other crystals with direct gaps over 1.2 eV, it missed the refractive index measured below the gap by 3% on average."}, "notes": ["The 4f electrons of Pr and Nd are held in the core, so every transition from or to them is missing, and the real crystal can absorb light below these onsets.", "The onsets share the error of HSE06's gap. In our tests on six semiconductors with 4f electrons in the core, HSE06's gap was narrower than the measured one, mostly an edge of absorption, by 0.35 eV on average and by up to 0.6.", "The remaining notes are on the crystal's structure and ground state.", "Pr and Nd are calculated as trivalent, with their 4f electrons held in the core, so those moments and levels are left out. Their PAW files are pslibrary's, regenerated with an added f projector that was set by agreement with VASP.", "Pr's filled 4f level can really lie above the anions' bands, and narrow the gap greatly.", "The gap in r²SCAN is usually too narrow, unless a real 4f level lies inside it."], "values": {"refractive_index_at_long_wavelengths": 2.18, "electronic_permittivity": 4.76, "refractive_index_at_589_nm": 2.24, "birefringence_at_long_wavelengths": 0.002, "birefringence_at_589_nm": 0.001, "abbe_number": 27, "onset_of_direct_absorption_at_1_per_μm_eV": 4.75, "onset_above_band_gap_eV": 0.82, "onset_of_direct_absorption_at_10_per_μm_eV": 5.07, "direct_absorption_at_589_nm_per_μm": 0, "efficiency_of_an_ideal_solar_cell_0.5_μm_thick_by_direct_absorption_percent": 0.0}, "structure": {"cell": {"a": 3.992, "c": 6.866}, "sites": [["Pr", "1a", 0, 0, 0], ["Nd", "1b", "1/3", "2/3", 0.4389], ["O", "1a", 0, 0, 0.3508], ["O", "1b", "1/3", "2/3", 0.0929], ["S", "1c", "2/3", "1/3", 0.718]], "relaxed_in": "r²SCAN", "starting_structure": "a calculated one from the Open Quantum Materials Database"}, "ground_state": {"method": "r²SCAN", "program": "our DFT code", "energy_above_hull_meV_per_atom": 1, "magnetic_order_without_4f_moments": "none"}, "notes_on_the_results": {"notes": ["Every transition is moved up by 0.64 eV, which makes the least direct gap 4.51 eV, as in HSE06. The band gap in HSE06 is 3.93 eV, and without phonons nothing is absorbed between the two.", "The transition across r²SCAN's least direct gap, at Γ, is weak: its Kane energy 2|p|²/m is 0.10 eV, as a mean over polarisations (0.15 across c and 0.00 along c). That is summed over the 2 transitions within about 0.03 eV of the lowest. The first transition at that point whose mean Kane energy is 1 eV or more lies 0.87 eV higher.", "Some polarisation reaches 1 per μm at 4.70 eV, and at 4.78 eV all of them do, a spread of 0.08 eV. By axis, it is first reached at 4.78 eV across c and 4.70 eV along c.", "Up to 12 eV, the mean ε₂, smoothed by 0.1 eV, has a peak of 11 at 8.1 eV."]}, "run_times": {"this_property": ["Our DFT code, HSE06 single point with band energies (5 atoms, 75 k-points, bands at 3 k-points): 19 s on 16 vCPUs (Intel Xeon).", "Our DFT code, r²SCAN single point with independent-particle optics, 2 runs (5 atoms, 196 k-points): 20 s (1 k-point for the optics, 21 empty bands) and 2.9 min (30 empty bands, k·p interpolation between the k-points) on 4 vCPUs (Intel Xeon).", "Together these used 18 vCPU-minutes."]}}